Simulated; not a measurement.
{"formula": "V3WCr", "space_group": "C2/m", "property": "relaxed structure and formation energy", "method": {"name": "r²SCAN", "program": "dft", "known_error": "On alloys and other crystals with few anions or none in our tests, it missed measured formation enthalpies by 0.05 eV per atom and volumes by 1.5% on average. Its competing phases and elements may have used any of our builds. Put on one zero, their energies agreed within 0.13 meV per atom in nine of ten, but about one magnetic run in fifty ended in another state."}, "notes": ["A learned potential took the relaxation's first steps, and DFT finished it. No distortion of lower symmetry was looked for, except any that an order of spins or orbitals brings, so the crystal may be unstable against one.", "The values with spin–orbit coupling rest on a further run, with no atom moved. All the others leave it out.", "The hull is built from a list of measured and predicted phases of these elements, in the same method. Most of those were relaxed by a learned potential and then loosely by DFT, which in a few left the potential's cell as it was.", "In our tests the cohesive energies of 22 transition metals missed by 0.4 eV per atom on average, and a compound carries its elements' errors in proportion.", "The states at the Fermi level are averaged over about 0.1 eV.", "A label such as V1 counts that element's sites, in the structure's order.", "The formation energy is relative to bcc V, bcc W and antiferromagnetic bcc Cr.", "Our list of phases has no other structure of this formula, so none was compared.", "r²SCAN puts the magnetic metals Cr, Fe and Co too low in energy beside many of their compounds, so one that has been made can seem unstable, most of all where that element is among its competing phases. In our tests, the formation energies of CoSb, Co₂P, Zr₂Co, HfCo₂, FeGe, FeSi and Cr₃Si lay about 0.1 to 0.2 eV per atom above measured ones, but those of Pt's alloys with Cr or Fe (CrPt₃, FePt, FePt₃ and Fe₃Pt) lay about as far below."], "structure": {"cell": {"a": 15.203, "b": 2.988, "c": 6.006, "beta": 101.79}, "sites": [["V", "4i", 0.1033, 0, 0.0521], ["V", "4i", 0.3005, 0, 0.1554], ["V", "4i", 0.3017, 0, 0.6453], ["W", "4i", 0.4995, 0, 0.2547], ["Cr", "4i", 0.1027, 0, 0.5518]], "relaxed_in": "r²SCAN", "before_relaxation": {"source": "a calculated one from the Alexandria database", "space_group": "C2/m", "cell": {"a": 15.307, "b": 3.003, "c": 6.039, "beta": 101.72}, "sites": [["V", "4i", 0.1033, 0, 0.0517], ["V", "4i", 0.3003, 0, 0.1547], ["V", "4i", 0.3013, 0, 0.6461], ["W", "4i", 0.4996, 0, 0.2543], ["Cr", "4i", 0.103, 0, 0.5515]]}}, "values": {"formation_energy_eV_per_atom": 0.011, "energy_above_hull_meV_per_atom": 50, "cohesive_energy_eV_per_atom": 5.08, "band_gap_eV": 0.0, "states_at_fermi_level_per_eV_per_atom": 1.02, "unenhanced_sommerfeld_coefficient_mJ_per_K2_per_mol_of_atoms": 2.41, "density_g_per_cm3": 9.67, "volume_Å3_per_atom": 13.35, "magnetic_order": "none", "formation_energy_with_spin_orbit_eV_per_atom": 0.015, "band_gap_with_spin_orbit_eV": 0.0, "states_at_fermi_level_with_spin_orbit_per_eV_per_atom": 1.04, "dimensions_of_bonding": 3, "is_polar": false, "nearest_neighbours_Å": {"V–Cr": 2.54, "V–V": 2.56, "W–Cr": 2.59}, "neighbours": {"V1": "8 V (4 at 2.56 to 2.58 and 4 at 2.93 to 3.08 Å), 4 W (2 at 2.63 and 2 at 2.64 Å) and 2 Cr at 3.00 Å", "V2": "2 Cr at 2.54 Å, 11 V at 2.58 to 3.07 Å and 1 W at 2.96 Å", "V3": "3 Cr (2 at 2.54 and 1 at 2.96 Å), 10 V (6 at 2.56 to 2.62 and 4 at 2.94 to 3.07 Å) and 1 W at 2.96 Å", "W": "4 Cr (2 at 2.59 and 2 at 2.60 Å), 6 V (2 at 2.63, 2 at 2.64 and 2 at 2.96 Å) and 4 W (1 at 2.94, 2 at 2.99 and 1 at 3.06 Å)", "Cr": "7 V (4 at 2.54, 1 at 2.96 and 2 at 3.00 Å), 4 W (2 at 2.59 and 2 at 2.60 Å) and 3 Cr (2 at 2.99 and 1 at 3.06 Å)"}, "lowest_mixture_of_other_formulas": [{"formula": "V2W", "space_group": "P-3m1", "share_of_atoms": 0.514, "formation_energy_eV_per_atom": -0.06, "structure_is_from": "Alexandria"}, {"formula": "V9W", "space_group": "P2_1/m", "share_of_atoms": 0.286, "formation_energy_eV_per_atom": -0.027, "structure_is_by_analogy": true}, {"formula": "Cr", "share_of_atoms": 0.2}], "energy_above_that_mixture_meV_per_atom": 50}, "notes_on_the_results": {"notes": ["No lower state came from starting with parallel or opposed spins."]}, "run_times": {"relaxation_and_ground_state": ["The learned potential PET-OMat, first guess at the structure, which DFT may not use (10 atoms): 10 s on 4 vCPUs (AMD EPYC).", "r²SCAN single point, 2 runs (10 atoms): 20 s (405 k-points, light settings) and 22 s (80 k-points, spin-polarised) on 4 vCPUs (AMD EPYC).", "r²SCAN single point, 24 runs (10 atoms): from 13 s to 33 s (both of those: 405 k-points, spin-polarised, light settings) on 16 vCPUs (AMD EPYC), summing to 8.1 min.", "r²SCAN relaxation, 6 runs (10 atoms): from 16 s (360 k-points, 5 steps) to 47 s (240 k-points, spin-polarised, 8 steps) on 16 vCPUs (AMD EPYC), summing to 3.3 min.", "r²SCAN single point (10 atoms, 360 k-points, spin-polarised, light settings): 4.2 min on 16 vCPUs (AMD EPYC).", "r²SCAN single point with band energies (10 atoms, 405 k-points, bands at 477 k-points): 15 s on 16 vCPUs (AMD EPYC).", "r²SCAN single point with density of states (10 atoms, 200 k-points, 1,600-point k-mesh for the density of states): 14 s on 16 vCPUs (AMD EPYC).", "r²SCAN+SOC single point with density of states (10 atoms, 200 k-points, 1,600-point k-mesh for the density of states): 47 s on 16 vCPUs (AMD EPYC).", "Together these used 4.5 vCPU-hours."]}}